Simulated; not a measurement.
{"formula": "Zn3Ga2Al3", "space_group": "Cmcm", "property": "Bader charges", "method": {"name": "r²SCAN, with Bader's analysis of the density", "program": "our DFT code", "known_error": "In our tests on over 100 crystals, our DFT code's and VASP's mean charges of an element differed by 0.01 e in the median, and by about 0.3 e at most, in perchlorates, where our DFT code's match a calculation with all the electrons."}, "notes": ["Sites are numbered by element in the order of the structure's list, and are given only where an element's atoms differ by 0.05 e or more.", "A Bader charge is not an oxidation state: in a salt it's usually smaller, and in an alloy it also counts how the atoms share the space.", "Our own script averages the atoms' charges, and gives any maximum of the density on a bond between two like atoms of a non-metal or metalloid to those atoms.", "Electrons between the atoms, as in an electride, count as an atom's unless the density has a maximum there."], "values": {"mean_charges_e": {"Zn": -0.33, "Ga": -0.54, "Al": 0.69}, "charges_of_unlike_sites_e": {"Al1": 0.78, "Al2": 0.64}, "mean_basin_volumes_Å3": {"Zn": 17.8, "Ga": 19.6, "Al": 13.8}}, "structure": {"cell": {"a": 3.866, "b": 11.755, "c": 11.794}, "sites": [["Zn", "4c", 0, 0.0841, 0.25], ["Zn", "8f", 0, 0.0741, 0.5949], ["Ga", "8f", 0, 0.2637, 0.0877], ["Al", "4c", 0, 0.7592, 0.25], ["Al", "8f", 0, 0.4169, 0.5846]], "relaxed_in": "r²SCAN", "starting_structure": "a calculated one from the Alexandria database"}, "ground_state": {"method": "r²SCAN", "program": "our DFT code", "energy_above_hull_meV_per_atom": 100, "magnetic_order": "none"}, "run_times": {"this_property": ["Our DFT code, r²SCAN single point with Bader charges (16 atoms, 324 k-points): 29 s on 16 vCPUs (Intel Xeon)."]}}